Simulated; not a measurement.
{"formula": "YMgAu2", "space_group": "P4/mmm", "property": "orbital make-up of the electronic states", "method": {"name": "r²SCAN, with Löwdin's projections of the states", "program": "our DFT code", "known_error": "In our tests on 61 crystals, our DFT code and VASP agreed within 0.05 eV on a centre and 1 point on a share nine times in ten, but another choice of orbitals often changes a share by 10 to 60% of itself, and typically moves a centre by 0.1 eV, or by 0.3 for an early metal's d and 0.7 for a metal's p."}, "notes": ["Our DFT code projects the states on free atoms' orbitals, made orthogonal by Löwdin's method, and our own script averages over energy, so counts and shares are approximate.", "A shell's centre is the mean energy of the middle 80% of its filled states, over all its element's atoms, and its marks are the means around their 10% and 90% points. Its count includes its share of the bonds, so a formally empty shell has one too.", "Energies are from the Fermi level, and states are counted down to −12 eV, or −17 for Y 4d. A shell may have gaps between its marks, so its centre is a mean and needn't be a level. Weight in a distant band can pull a mark far out, and the centre too.", "Densities of states are of both spins, and are converged to about 5%, except beside narrow peaks and in dips. Those at the Fermi level are averaged over about 0.1 eV, so beside a steep edge they take in its tail.", "The d shell of Y is wide enough to take in part of the neighbours' states, so its weight in the filled states and at the Fermi level can be too high.", "These states are calculated without spin–orbit coupling, which would split Au 5d."], "caution": "Some of these results are doubtful; see the notes after them.", "structure": {"cell": {"a": 3.437, "c": 6.901}, "sites": [["Y", "1a", 0, 0, 0], ["Mg", "1b", 0, 0, 0.5], ["Au", "2h", 0.5, 0.5, 0.2698]], "relaxed_in": "r²SCAN", "starting_structure": "a calculated one from the Alexandria database"}, "values": {"filled_shells": {"Y 4d": {"electrons_per_atom": 2.3, "centre_eV": -2.75, "lower_mark_eV": -5.8, "upper_mark_eV": -0.3}, "Au 5d": {"electrons_per_atom": 9.7, "centre_eV": -5.02, "lower_mark_eV": -5.8, "upper_mark_eV": -4.0}}, "states_at_the_fermi_level_per_eV_per_atom": 0.44, "mean_states_per_eV_per_atom_in_ranges_from_the_fermi_level": {"−1.5 to 0 eV": 0.39, "−0.3 to 0 eV": 0.47, "0 to 0.3 eV": 0.46, "0 to 1.5 eV": 0.56}, "shares_at_the_fermi_level_percent": {"Y 4d": 42, "Au 5d": 7, "the rest": 50}, "states_at_the_fermi_level_per_eV_per_atom_of_its_element": {"Y 4d": 0.75, "Au 5d": 0.066}}, "ground_state": {"method": "r²SCAN", "program": "our DFT code", "energy_above_hull_meV_per_atom": 64, "magnetic_order": "none"}, "notes_on_the_results": {"notes": ["Within 1.5 eV of the Fermi level the density of states, per eV and atom and averaged over about 0.1 eV, is highest (0.68) at +1.00 eV. Within 1.5 eV of the Fermi level it is lowest (0.26) at the lower end of that range.", "The rest of the states lies in shells that aren't named, such as most elements' outer s, or in no orbital, as between the atoms. At the Fermi level it is so large that the named shells are a poor description. Most metals' empty p shells aren't projected on, so their neighbours' counts and shares take in part of that weight.", "The remaining notes are on the crystal's structure and ground state.", "The crystal lies 64 meV per atom above another structure of this formula, one from OQMD in space group P6_3/mmc."]}, "run_times": {"this_property": ["Our DFT code, r²SCAN single point with density of states (4 atoms, 500 k-points, 3,610-point k-mesh for the density of states): 30 s on 4 vCPUs (Intel Xeon)."]}}